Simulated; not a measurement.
{"material": "amorphous HfAl₂O₅", "defect": "Nb in place of Al", "method": "These results are calculated by density functional theory, in the hybrid HSE06 unless a key names another functional. The film is modelled by 6 periodic cells, with no surface, which were chosen from 8 for a low energy and a wide gap. First the learned potential PET-MAD-S 1.6 quenched them from the melt at about 70 K/ps, with springs to keep hot anions from pairing. r²SCAN then aged each by keeping whichever of over 100 local disturbances lowered it, and r²SCAN+rVV10 relaxed it to zero stress. Plain r²SCAN then relaxed its atoms once more. Each site is a random Al atom of a cell. The film only relaxes about the defect, and isn't melted or annealed with it, so an impurity that was there during growth may be bonded otherwise. Our plane-wave PAW DFT code relaxed each charge at fixed volume and spin, first in r²SCAN (500 eV) from distorted starts and from the neighbouring charges' structures, and then in HSE06 (450 eV) from the best of those, at the k-point (¼, ¼, ¼), with Γ too for the band edges. Spin–orbit coupling and zero-point motion are left out. Charged cells have Kumagai and Oba's correction, and vertical levels that of Gake et al., both in our own code, with the film's dielectric constants from perturbation theory in r²SCAN, at Γ in one to three of its cells.", "known_error": "In our tests, mostly on vacancies, H and main-group guests in oxides and nitrides, a site's thermodynamic level in HSE06 moved by 0.05 eV in VASP at the same structures (root mean square), by 0.2 in a cell four times as large, and by 0.2 with 60% more starts, which moved a mean of six sites by 0.1. Most hardly moved, and a few by 1 eV or more. Those starts moved HSE06's vertical levels by 0.4 eV, and formation energies in both HSE06 and r²SCAN by 0.2, apart from two sites in Si₃N₄. Where we compared them, HSE06's gaps of such cells lay from about 1.5 eV under measured ones (SiO₂ and AlN) to about 1 over (Nb₂O₅), so whether a level near an edge is in a real film's gap isn't settled.", "check_against_measurements": "In HSE06, eleven vertical levels in amorphous oxides were 0.9 eV from measured absorption, photoemission and detrapping energies (root mean square), which misses our bar of 0.6, though an absorption also has the attraction that these leave out. The error in a change was 1.2 eV, against 2.1 for predicting none. HSE06's thermodynamic levels in two silicate glasses failed against redox potentials in melts: under 80% of pairs were in order, and changes were worse than predicting none. A melt compensates each charge and these cells don't, and the errors follow the defect's charge, by about 1 eV for each unit.", "definitions": "A level is the Fermi level at which two relaxed charges are equal in energy, whatever barrier lies between them. A vertical level keeps the atoms of its first charge, and has no attraction between electron and hole. Each method's edges are its own highest filled and lowest empty levels of the same cell with nothing added. They can be tail states, and they and the film's own traps can lie on the miscoordinated atoms that a fast quench leaves. U is the level at which a charge gains an electron less that at which it loses one. It is given only at sites where every carrier is on or beside the defect, and the spin on the Nb changes in both steps with no bond between anions made or broken, so its mean needn't be the difference of the mean levels. A carrier counts as spread if under about half of it lies in a sphere of 15 atoms' volume. So small a cell can't hold a shallow, hydrogen-like state. A state with no unpaired electron is spin-restricted. Each method has its own state of each charge, which is the lowest that it found, except that one with a spread carrier has to be 0.7 eV lower to count, and one with a carrier trapped elsewhere 0.5 eV. Charges that weren't tried can be lower, as the film itself can trap further carriers. A bond is any contact within 0.45 Å of the covalent radii's sum that no third atom bridges at over 80°. Formation energies have the Fermi level at the method's own valence edge, and exchange atoms with bcc Nb and fcc Al. They leave out what the glass itself gained, where undoing the defect shows a gain. If the Nb held all the change, its formal valence would be the charge plus 3. An atom's spin or share is that in its Voronoi cell.", "charges_tried": ["+2", "+1", "0", "−1"], "site": "4 of 6", "place_angstrom": [3.0, 7.56, 7.32], "bonds_of_the_Al_that_was_there_in_r2scan": "O at 1.82, O at 1.83, O at 1.83, O at 1.86, O at 1.91 Å", "the_host_cells_atoms_by_number_of_bonds_in_r2scan": {"Al": {"4": 11, "5": 14, "6": 3}, "Hf": {"5": 1, "6": 5, "7": 7, "8": 1}, "O": {"3": 56, "4": 14}}, "structure_before_relaxing_made_from_the_r2scan_host": {"lattice_angstrom": [[10.934, -0.14, -0.253], [-0.141, 10.723, 0.307], [-0.256, 0.307, 10.741]], "positions_angstrom": {"Al1": [0.9, 2.64, 5.91], "Al2": [6.84, 1.38, 4.79], "Al3": [10.13, 5.94, 3.9], "Al4": [8.46, 6.09, 8.1], "Al5": [3.9, 10.09, 0.85], "Al6": [1.89, 6.0, 2.63], "Al7": [7.35, 5.9, 5.12], "Al8": [3.39, 3.3, 1.44], "Al9": [8.33, 7.01, 1.86], "Al10": [2.04, 9.38, 3.43], "Al11": [5.08, 3.22, 9.23], "Al12": [4.95, 5.26, 10.71], "Al13": [5.94, 6.22, 2.27], "Al14": [8.97, 0.22, 1.01], "Al15": [9.82, 8.04, 5.86], "Al16": [10.55, 1.04, 7.69], "Al17": [1.89, 9.73, 9.58], "Al18": [10.2, 8.96, 8.16], "Al19": [4.28, 7.53, 0.59], "Al20": [4.8, 0.83, 2.6], "Al21": [3.01, 4.69, 5.43], "Al22": [5.06, 3.91, 3.64], "Al23": [5.84, 6.25, 7.98], "Al24": [6.7, 0.94, -0.03], "Al25": [0.56, 5.75, 6.93], "Al26": [4.24, 2.04, 6.36], "Al27": [8.37, 3.32, 3.87], "Hf28": [4.0, 7.22, 4.4], "Hf29": [5.2, 9.39, 6.72], "Hf30": [0.33, 3.38, 2.32], "Hf31": [2.12, 2.41, 9.11], "Hf32": [7.44, 0.82, 7.65], "Hf33": [1.56, 6.05, 10.22], "Hf34": [10.25, 0.5, 3.95], "Hf35": [8.27, 3.82, 0.59], "Hf36": [10.69, 8.16, 0.79], "Hf37": [6.69, 8.68, 10.14], "Hf38": [0.94, 0.61, 0.81], "Hf39": [10.09, 3.58, 8.93], "Hf40": [7.44, 9.19, 4.22], "Hf41": [1.86, 10.45, 6.56], "O42": [3.47, 10.21, 2.67], "O43": [1.66, 6.58, 8.1], "O44": [9.22, 10.41, 8.23], "O45": [0.13, 1.85, 9.86], "O46": [1.21, 11.11, 8.51], "O47": [4.93, 4.64, 1.82], "O48": [6.63, 3.05, 3.89], "O49": [6.11, 0.31, 3.58], "O50": [8.25, 7.4, 5.01], "O51": [1.39, 4.44, 6.02], "O52": [7.1, 5.65, 6.84], "O53": [1.16, 10.37, 4.58], "O54": [1.91, 2.19, 1.54], "O55": [6.97, 10.4, 6.09], "O56": [7.01, 7.81, 2.64], "O57": [2.44, 1.8, 5.98], "O58": [3.19, 5.27, 3.77], "O59": [5.22, 0.73, 0.87], "O60": [6.11, 3.84, 10.69], "O61": [9.22, 3.45, 2.39], "O62": [10.06, 10.07, 0.39], "O63": [6.19, 1.78, 9.06], "O64": [8.75, 7.68, 0.3], "O65": [9.27, 7.61, 7.56], "O66": [0.29, 8.8, 9.83], "O67": [1.02, 6.71, 1.07], "O68": [3.43, 6.35, 10.47], "O69": [-0.01, 1.0, 6.14], "O70": [8.74, 4.92, 4.53], "O71": [2.76, 9.15, 8.17], "O72": [6.19, 1.91, 6.39], "O73": [0.29, 9.06, 6.97], "O74": [4.41, 7.23, 2.35], "O75": [7.53, 10.19, 0.2], "O76": [0.53, 2.8, 7.7], "O77": [6.3, 9.81, 8.47], "O78": [2.5, 0.6, 10.35], "O79": [4.18, 0.24, 6.24], "O80": [8.42, 4.79, 9.39], "O81": [3.49, 6.19, 6.14], "O82": [5.21, 9.02, 0.2], "O83": [3.61, 3.36, 10.44], "O84": [7.11, 7.07, 8.9], "O85": [5.04, 4.98, 8.83], "O86": [10.49, 1.15, 1.88], "O87": [10.36, 3.62, 0.23], "O88": [-0.1, 6.77, 5.61], "O89": [3.15, 8.67, 5.77], "O90": [0.32, 2.59, 4.22], "O91": [8.98, 2.14, 7.96], "O92": [8.61, 1.71, 4.59], "O93": [10.08, 5.15, 7.61], "O94": [7.62, 5.42, 1.79], "O95": [0.99, 9.52, 2.05], "O96": [8.11, 1.76, 0.65], "O97": [5.64, 8.34, 5.02], "O98": [4.2, 2.47, 2.83], "O99": [4.32, 3.54, 5.32], "O100": [2.15, 4.62, 1.44], "O101": [9.31, 9.54, 5.07], "O102": [4.77, 7.62, 7.74], "O103": [9.88, 7.18, 2.62], "O104": [5.92, 6.62, 0.36], "O105": [5.86, 5.68, 4.08], "O106": [2.15, 7.62, 3.52], "O107": [1.23, 4.25, 9.55], "O108": [3.85, 2.57, 8.04], "O109": [8.52, 10.3, 2.91], "O110": [0.46, 5.19, 3.32], "O111": [2.63, 8.92, 11.02], "Nb112": [3.0, 7.56, 7.32]}}, "gap_in_hse06_ev": 5.54, "gap_in_r2scan_ev": 4.41, "levels": [{"charges": "+2/+1", "above_valence_edge_in_hse06_ev": 3.02, "below_conduction_edge_in_hse06_ev": 2.51, "above_valence_edge_in_r2scan_ev": 2.31}, {"charges": "+1/0", "above_valence_edge_in_hse06_ev": 4.09, "below_conduction_edge_in_hse06_ev": 1.44, "above_valence_edge_in_r2scan_ev": 3.29}, {"charges": "0/−1", "above_valence_edge_in_hse06_ev": 4.64, "below_conduction_edge_in_hse06_ev": 0.9, "above_valence_edge_in_r2scan_ev": 3.73}], "vertical_levels": [{"from_charge": "+2", "to_charge": "+1", "above_valence_edge_in_hse06_ev": 4.43, "below_conduction_edge_in_hse06_ev": 1.11}, {"from_charge": "+1", "to_charge": "+2", "above_valence_edge_in_hse06_ev": 1.72, "below_conduction_edge_in_hse06_ev": 3.82}, {"from_charge": "+1", "to_charge": "0", "above_valence_edge_in_hse06_ev": 5.28, "below_conduction_edge_in_hse06_ev": 0.25}, {"from_charge": "0", "to_charge": "+1", "above_valence_edge_in_hse06_ev": 2.88, "below_conduction_edge_in_hse06_ev": 2.66}, {"from_charge": "−1", "to_charge": "0", "above_valence_edge_in_hse06_ev": 3.16, "below_conduction_edge_in_hse06_ev": 2.38}], "u_by_charge_in_hse06_ev": {"+1": 1.07, "0": 0.55}, "states_in_hse06": [{"charge": "+2", "unpaired_electrons": 0, "lowest_of_the_charges_tried_at_fermi_levels": "below 3.02 eV", "formation_energy_in_r2scan_ev": -2.13, "correction_included_in_hse06_ev": 0.92, "bonds_of_the_added_Nb": "O at 1.86, O at 1.89, O at 1.91, O at 1.96, O at 1.99 Å", "unpaired_electrons_tried_in_either_method": [0], "starts": {"HSE06": 1, "r²SCAN": 7}, "largest_force_ev_per_angstrom": 0.027, "relaxed_positions_of_atoms_that_moved_over_0.15_angstrom": {"Al25": [0.44, 5.64, 6.88], "Hf33": [1.53, 5.95, 10.39], "O43": [1.51, 6.48, 8.09], "O71": [2.84, 9.14, 8.37], "O73": [0.44, 8.97, 7.0], "O93": [9.97, 5.05, 7.52]}}, {"charge": "+1", "unpaired_electrons": 1, "carriers": "on or beside the defect", "lowest_of_the_charges_tried_at_fermi_levels": "above 3.02 eV and below 4.09 eV", "formation_energy_in_r2scan_ev": 0.17, "correction_included_in_hse06_ev": 0.33, "bonds_of_the_added_Nb": "O at 1.92, O at 1.99, O at 2.00, O at 2.00, O at 2.07 Å", "atoms_with_most_spin": [{"atom": "Nb112", "spin": 0.77}], "unpaired_electrons_tried_in_either_method": [1], "starts": {"HSE06": 1, "r²SCAN": 11}, "largest_force_ev_per_angstrom": 0.019, "relaxed_positions_of_atoms_that_moved_over_0.15_angstrom": {"Al25": [0.43, 5.64, 6.9], "Hf33": [1.53, 5.93, 10.39], "O43": [1.44, 6.47, 8.19], "O71": [2.84, 9.36, 8.2], "O73": [0.43, 8.96, 7.0], "O81": [3.65, 6.13, 6.13], "O93": [9.94, 5.03, 7.52], "Nb112": [2.8, 7.55, 7.38]}}, {"charge": "0", "unpaired_electrons": 2, "carriers": "on or beside the defect", "lowest_of_the_charges_tried_at_fermi_levels": "above 4.09 eV and below 4.64 eV", "formation_energy_in_r2scan_ev": 3.47, "bonds_of_the_added_Nb": "O at 2.01, O at 2.03, O at 2.12, O at 2.15, O at 2.18, O at 2.51 Å", "atoms_with_most_spin": [{"atom": "Nb112", "spin": 1.5}], "other_minima": [{"uncorrected_energy_over_this_in_hse06_ev": 0.34, "unpaired_electrons": 0}, {"uncorrected_energy_over_this_in_hse06_ev": 0.39, "unpaired_electrons": 0}], "unpaired_electrons_tried_in_either_method": [0, 2], "starts": {"HSE06": 3, "r²SCAN": 14}, "largest_force_ev_per_angstrom": 0.016, "relaxed_positions_of_atoms_that_moved_over_0.15_angstrom": {"Al25": [0.39, 5.62, 6.92], "O43": [1.33, 6.4, 8.24], "O71": [2.9, 9.47, 8.16], "O73": [0.47, 8.93, 7.03], "O79": [4.19, 0.33, 6.11], "O89": [3.23, 8.83, 5.57], "O93": [9.87, 4.99, 7.48], "Nb112": [2.62, 7.67, 7.31]}}, {"charge": "−1", "unpaired_electrons": 1, "carriers": "on or beside the defect", "lowest_of_the_charges_tried_at_fermi_levels": "above 4.64 eV", "formation_energy_in_r2scan_ev": 7.2, "correction_included_in_hse06_ev": -0.04, "bonds_of_the_added_Nb": "O at 1.96, O at 2.08, O at 2.10, O at 2.14, O at 2.17, O at 2.42 Å", "atoms_with_most_spin": [{"atom": "Nb112", "spin": 0.82}], "other_minima": [{"uncorrected_energy_over_this_in_hse06_ev": 0.29, "unpaired_electrons": 3}], "unpaired_electrons_tried_in_either_method": [1, 3], "starts": {"HSE06": 2, "r²SCAN": 17}, "largest_force_ev_per_angstrom": 0.043, "relaxed_positions_of_atoms_that_moved_over_0.15_angstrom": {"Al3": [10.01, 5.87, 3.81], "Al17": [2.16, 9.65, 9.42], "Al18": [10.41, 8.99, 8.13], "Al25": [0.36, 5.6, 6.75], "Hf29": [5.11, 9.53, 6.69], "Hf31": [2.13, 2.74, 9.39], "Hf33": [1.46, 6.63, 9.98], "Hf38": [1.01, 0.48, 0.69], "Hf41": [1.88, 10.56, 6.41], "O43": [1.43, 6.32, 7.92], "O46": [0.77, 10.51, 8.66], "O54": [2.02, 2.16, 1.1], "O66": [-0.02, 8.2, 9.86], "O68": [3.31, 6.34, 10.6], "O71": [3.16, 9.78, 7.95], "O73": [0.57, 8.84, 6.85], "O78": [2.6, 0.59, 10.16], "O79": [4.3, 0.43, 5.72], "O80": [8.54, 4.96, 9.46], "O83": [3.7, 3.6, 10.49], "O86": [10.62, 1.09, 1.82], "O87": [10.3, 3.47, 0.24], "O88": [-0.19, 6.69, 5.49], "O89": [3.17, 8.83, 5.65], "O93": [9.88, 5.02, 7.41], "O100": [2.09, 4.41, 1.81], "O107": [1.15, 4.51, 9.64], "Nb112": [2.66, 7.75, 7.37]}}]}